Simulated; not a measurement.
{"formula": "CuGeIrS4", "space_group": "Imma", "property": "electric field gradients and quadrupole couplings", "method": {"name": "r²SCAN", "program": "dft", "known_error": "These runs use's own PAW data, which differ from the ground state's."}, "notes": ["The gradients are for atoms at rest. Vzz is the tensor's principal value of largest size. A coupling is the size of eQVzz/h, for the isotope's tabulated quadrupole moment Q (Stone, IAEA, INDC(NDS)-0833, 2021). A site's number counts its element's sites in the structure's order.", "Spin–orbit coupling is left out, which can move the gradients at and beside Ir. In our tests it moved some heavy elements' by next to nothing, and Bi's in Bi₂Se₃ by over half.", "The remaining notes are on the crystal's structure and ground state.", "r²SCAN puts Cu's and Ag's filled d levels too high, so such a compound's gap is typically 0.6 to 1.1 eV too narrow, and can close."], "caution": "Some of these results are doubtful; see the notes after them.", "structure": {"cell": {"a": 6.984, "b": 7.114, "c": 9.802}, "sites": [["Cu", "4e", 0, 0.25, 0.6214], ["Ge", "4c", 0.25, 0.25, 0.25], ["Ir", "4a", 0, 0, 0], ["S", "8h", 0, 0.0109, 0.2407], ["S", "8i", 0.2246, 0.25, 0.0076]], "relaxed_in": "r²SCAN", "starting_structure": "a guess, made by putting other elements into another crystal's structure, and relaxing or resizing it with learned potentials"}, "values": {"sites": {"Cu": {"Vzz_1e21_V_per_m2": 0.192, "asymmetry": 0.88, "isotope": "63Cu", "quadrupole_coupling_size_MHz": 1.02, "highest_NQR_line_MHz": 0.573}, "Ge": {"Vzz_1e21_V_per_m2": -5.04, "asymmetry": 0.2, "isotope": "73Ge", "quadrupole_coupling_size_MHz": 23.9, "highest_NQR_line_MHz": 3.97}, "Ir": {"Vzz_1e21_V_per_m2": -8.37, "asymmetry": 0.84, "Vzz_axis": "at 71° to its shortest bond (to S)", "isotope": "191Ir", "quadrupole_coupling_size_MHz": 165, "highest_NQR_line_MHz": 91.6}, "S1": {"Vzz_1e21_V_per_m2": -2.1, "asymmetry": 0.9, "isotope": "33S", "quadrupole_coupling_size_MHz": 3.53, "highest_NQR_line_MHz": 1.99}, "S2": {"Vzz_1e21_V_per_m2": -3.11, "asymmetry": 0.79, "isotope": "33S", "quadrupole_coupling_size_MHz": 5.21, "highest_NQR_line_MHz": 2.86}}}, "ground_state": {"method": "r²SCAN", "program": "dft", "energy_above_hull_meV_per_atom": 0, "magnetic_order": "none"}, "notes_on_the_results": {"notes": ["By Löwdin's projections in the DFT code, Ir's d orbitals hold 7.83 electrons, and dxy + dx²−y² − (dxz + dyz)/2 − dz² is −0.01, with z along the axis of Vzz. These counts move charge from anions to cations, so they compare only between sites with like neighbours, and to about 0.03 electron. A positive imbalance makes Vzz more positive, but uneven p orbitals, which aren't counted, often outweigh it.", "The gradient at Ir is less sure than the known error says.", "Where the asymmetry is near 1, Vzz's sign and axis say little."]}, "run_times": {"this_property": ["r²SCAN single point with electric field gradients (14 atoms, 180 k-points): 37 s on 4 vCPUs (Intel Xeon).", "r²SCAN single point (14 atoms, 180 k-points): 26 s on 4 vCPUs (AMD EPYC).", "Together these used 4.2 vCPU-minutes."]}}